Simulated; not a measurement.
{"formula": "KErMgCl6", "space_group": "P-31c", "property": "band gap", "method": {"name": "HSE06, without phonons or spin–orbit coupling", "program": "our DFT code"}, "notes": ["Real 4f levels can lie within the gap, and absorb light below it.", "The remaining notes are on the crystal's structure and ground state.", "Er is calculated as trivalent, with its 4f electrons held in the core, so their moment and levels are left out. Its PAW file is pslibrary's, regenerated with an added f projector that was set by agreement with VASP."], "structure": {"cell": {"a": 6.645, "c": 13.231}, "sites": [["K", "2b", 0, 0, 0], ["Er", "2c", "1/3", "2/3", 0.25], ["Mg", "2d", "2/3", "1/3", 0.25], ["Cl", "12i", 0.0115, 0.3766, 0.6399]], "relaxed_in": "r²SCAN+rVV10", "starting_structure": "a calculated one from the Alexandria database"}, "values": {"band_gap_eV": 6.9, "gap_type": "indirect", "valence_top_at": "M", "conduction_bottom_at": "Γ", "least_direct_gap_eV": 6.93, "least_direct_gap_at": "Γ"}, "ground_state": {"method": "r²SCAN+rVV10", "program": "our DFT code", "energy_above_hull_meV_per_atom": 14, "band_gap_eV": 6.01, "magnetic_order_without_4f_moments": "none"}, "notes_on_the_results": {"on_the_method": {"known_error": "In our tests on 19 halides to which it gave over 6 eV, HSE06 was 2 eV narrower than the measured gap on average."}}, "run_times": {"this_property": ["Our DFT code, HSE06 single point with band energies (18 atoms, 12 k-points, bands at 5 k-points): 2.5 min on 16 vCPUs (Intel Xeon)."]}}